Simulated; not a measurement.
{"formula": "TlRuV2O8", "space_group": "C2/m", "property": "effective masses", "method": {"name": "r²SCAN without spin–orbit coupling or phonons, as the bare bands' conductivity masses, averaged over each edge's carriers at 300 K", "program": "The DFT code and BoltzTraP2 26.3.1", "known_error": "We have no test on magnets or on bands as narrow as its holes', whose masses depend strongly on the functional, and whose real carriers often hop as small polarons."}, "notes": ["A carrier's mass is the harmonic mean over directions.", "The distance to the next band is the least at one k-point, among the states within 0.1 eV of the edge.", "The masses are averaged over magnetic domains.", "Spin–orbit coupling on its heavy atoms can change the masses markedly.", "The moments are held in their order, which a real crystal may have lost at 300 K. Another order, even of nearly the same energy, can halve or double a heavy mass.", "Values are capped at 50 mₑ. A heavier mass is only rough, and the interpolation's noise can make it far too light.", "The remaining notes are on the crystal's structure and ground state.", "The magnetic orders were compared without spin–orbit coupling, which is strong on Ru, and can change which is lowest.", "r²SCAN can choose the wrong magnetic order, or give one to a crystal that really has none."], "caution": "Some of these results are doubtful; see the notes after them.", "values": {"electron_mass_mₑ": 2.1, "electron_masses_by_direction_mₑ": {"along a": 1.1, "along b": 1.9, "normal to the ab plane": "over 50"}, "electron_density_of_states_mass_mₑ": 3.9, "effective_density_of_conduction_states_at_300_K_per_cm3": 2e+20, "distance_to_the_next_conduction_band_of_its_spin_eV": 0.21, "hole_mass_mₑ": 3.4, "hole_masses_by_direction_mₑ": {"at 6° from c": 1.5, "along b": 6.3, "at 6° from the normal to the bc plane": 21}, "hole_density_of_states_mass_mₑ": 5.8, "effective_density_of_valence_states_at_300_K_per_cm3": 3.5e+20, "distance_to_the_next_valence_band_of_its_spin_eV": 0.11}, "structure": {"cell": {"a": 8.795, "b": 5.591, "c": 7.833, "beta": 94.23}, "sites": [["Tl", "2a", 0, 0, 0], ["Ru", "2c", 0, 0, 0.5], ["V", "4i", 0.3707, 0, 0.6992], ["O", "4i", 0.2165, 0, 0.55], ["O", "4i", 0.3187, 0, 0.8925], ["O", "8j", 0.0195, 0.2405, 0.3268]], "relaxed_in": "r²SCAN", "starting_structure": "a calculated one from the Alexandria database"}, "ground_state": {"method": "r²SCAN", "program": "dft", "energy_above_hull_meV_per_atom": 22, "magnetic_order": "antiferromagnetic"}, "notes_on_the_results": {"notes": ["Electrons: 1.12 mₑ along a, 1.92 along b and 74 normal to the ab plane, with a harmonic mean of 2.10. Their density-of-states mass, with all bands and valleys, is 3.95 mₑ. At the edge's own wavevector, the next band of its spin lies 0.32 eV higher. Among the states within 0.1 eV of the edge, that vertical distance falls to about 0.21 eV.", "The gap of these bands, 0.91 eV, is well under HSE06's, 1.92, so their edges may be other states than the real ones, or have other shapes.", "The magnetic cell is twice as large as the crystal's primitive cell. That folds the bands, so the next band can be the same one, brought from another wavevector.", "The remaining notes are on the crystal's structure and ground state.", "In its magnetic order, a distortion shifts atoms by up to 0.01 Å, which is averaged out in the structure that is given.", "Without a U, the gap in r²SCAN of a compound with moments on an open d shell can be several times too narrow."]}, "run_times": {"this_property": ["r²SCAN single point with band energies, 5 runs (24 atoms, 112 k-points, spin-polarised): from 21 s (bands at 82 k-points) to 1.9 min (bands at 320 k-points) on 16 vCPUs, summing to 4.0 min.", "BoltzTraP2, band interpolation and Boltzmann transport (24 atoms, 14 bands, 604 irreducible k-points): 12 s on 4 vCPUs (AMD EPYC).", "Together these used 65 vCPU-minutes."]}}